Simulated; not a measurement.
{"formula": "Sc2TeS2", "space_group": "Immm", "property": "self-trapping of a carrier as a small polaron", "of": {"carrier": "hole"}, "method": {"name": "r²SCAN+rVV10 supercell at one k-point, searched from several distortions in PBEsol, with the carrier's self-interaction avoided by taking its energy from an orbital of the distorted, neutral cell and its forces from a run with a twentieth of it, and corrected for the cell's size", "program": "VASP 6.6.1, with our DFT code for the permittivities, and pydefect 0.10.1 for the correction", "known_error": "In 34 cases in oxides and halides, of which only three were free holes, it agreed with measurement on whether a carrier traps itself."}, "notes": ["A starting distortion around a single atom was calculated for Te and S, and for no other element.", "The values leave out spin–orbit coupling.", "The remaining notes are on the crystal's structure and ground state.", "Without spin–orbit coupling, a narrow gap in r²SCAN+rVV10 of a compound of Sb, Te, Hg or Tl can be too wide as well as too narrow."], "structure": {"cell": {"a": 3.9, "b": 5.079, "c": 12.531}, "sites": [["Sc", "4i", 0, 0, 0.1707], ["Te", "2b", 0, 0.5, 0.5], ["S", "4j", 0.5, 0, 0.3044]], "relaxed_in": "r²SCAN+rVV10", "starting_structure": "a calculated one, made by putting other elements into a structure from the Materials Project or the Crystallography Open Database and relaxing it with the learned potential PET-OMat"}, "values": {"trapping_energy_eV": 0.0}, "ground_state": {"method": "r²SCAN+rVV10", "program": "our DFT code", "energy_above_hull_meV_per_atom": 25, "magnetic_order": "none"}, "notes_on_the_results": {"notes": ["The supercell has 50 atoms, and its images lie 10.9 Å apart. In that cell, at one mean-value k-point, away from Γ, VASP relaxed four starting distortions with PBEsol, and then with r²SCAN+rVV10 the lowest that stayed localised and the likeliest that didn't. In r²SCAN+rVV10, at that k-point, the undistorted cell's highest filled orbital is 54% on Te, 36% on S and 10% on Sc, counting only what lies within spheres about the atoms. The hole's level is the energy of the highest filled orbital of the distorted, neutral cell.", "A localised hole is only metastable, and costs 0.25 eV more than a free one at the valence-band top. So the trapping energy is given as 0. Its level lies 0.05 eV above that edge, and the distortion costs 0.30 eV.", "62% of its orbital is on one Te. The Te's 4 bonds to Sc, of 2.90 Å, lengthen by 0.11 Å.", "These energies already include pydefect's correction for the cell's small size, mostly for the ions' polarisation beyond it. It lowers the hole's energy by 0.13 eV and deepens its level by 0.24 eV, but those parts depend on the supercell, and only the totals belong to the crystal. The correction uses a high-frequency permittivity of 7.4 to 10.3 by axis, and a static permittivity of 17 to 24 by axis."]}, "run_times": {"this_property": ["Our DFT code, r²SCAN single point, 2 runs (5 atoms): 5 s (72 k-points) and 12 s (320 k-points) on 4 vCPUs (AMD EPYC).", "Our DFT code, r²SCAN single point with band energies, 3 runs (5 atoms, 72 k-points): from 7 s (bands at 12 k-points) to 46 s (bands at 109 k-points) on 4 vCPUs, summing to 61 s.", "Our DFT code, r²SCAN DFPT Γ-point phonons, permittivity and Born charges with their ground state (5 atoms, 144 k-points, 576-point k-mesh for the density and further k-points of its own for the field's response): 1.9 min on 4 vCPUs (Intel Xeon Platinum 8375C).", "pydefect, finite-size charge corrections, 3 runs: 3 to 5 s each on 4 vCPUs (Intel Xeon), summing to 11 s."]}}